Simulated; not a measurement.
{"formula": "YSc2Ir9", "space_group": "R-3m", "property": "orbital make-up of the electronic states", "method": {"name": "r²SCAN, with Löwdin's projections of the states", "program": "our DFT code", "known_error": "In our tests on 61 crystals, our DFT code and VASP agreed within 0.05 eV on a centre and 1 point on a share nine times in ten, but another choice of orbitals often changes a share by 10 to 60% of itself, and typically moves a centre by 0.1 eV, or by 0.3 for an early metal's d and 0.7 for a metal's p."}, "notes": ["Our DFT code projects the states on free atoms' orbitals, made orthogonal by Löwdin's method, and our own script averages over energy, so counts and shares are approximate.", "A shell's centre is the mean energy of the middle 80% of its filled states, over all its element's atoms, and its marks are the means around their 10% and 90% points. Its count includes its share of the bonds, so a formally empty shell has one too.", "Energies are from the Fermi level, and states are counted down to −12 eV, or −17 for Y 4d and Sc 3d. A shell may have gaps between its marks, so its centre is a mean and needn't be a level. Weight in a distant band can pull a mark far out, and the centre too.", "Densities of states are of both spins, and are converged to about 5%, except beside narrow peaks and in dips. Those at the Fermi level are averaged over about 0.1 eV, so beside a steep edge they take in its tail.", "The rest of the states lies in shells that aren't named, such as most elements' outer s, or in no orbital, as between the atoms. Most metals' empty p shells aren't projected on, so their neighbours' counts and shares take in part of that weight.", "The d shells of Y and Sc are wide enough to take in part of the neighbours' states, so their weight in the filled states and at the Fermi level can be too high.", "These states are calculated without spin–orbit coupling, which would split Ir 5d."], "values": {"filled_shells": {"Y 4d": {"electrons_per_atom": 2.1, "centre_eV": -3.03, "lower_mark_eV": -6.1, "upper_mark_eV": -0.5}, "Sc 3d": {"electrons_per_atom": 1.8, "centre_eV": -2.45, "lower_mark_eV": -5.3, "upper_mark_eV": -0.5}, "Ir 5d": {"electrons_per_atom": 7.9, "centre_eV": -3.31, "lower_mark_eV": -5.9, "upper_mark_eV": -0.6}}, "states_at_the_fermi_level_per_eV_per_atom": 1.06, "mean_states_per_eV_per_atom_in_ranges_from_the_fermi_level": {"−1.5 to 0 eV": 1.11, "−0.3 to 0 eV": 1.02, "0 to 0.3 eV": 0.77, "0 to 1.5 eV": 0.71}, "shares_at_the_fermi_level_percent": {"Ir 5d": 82, "Sc 3d": 7, "Y 4d": 4, "the rest": 8}, "states_at_the_fermi_level_per_eV_per_atom_of_its_element": {"Y 4d": 0.48, "Sc 3d": 0.43, "Ir 5d": 1.15}}, "structure": {"cell": {"a": 5.212, "c": 25.815}, "sites": [["Y", "3a", 0, 0, 0], ["Sc", "6c", 0, 0, 0.1392], ["Ir", "3b", 0, 0, 0.5], ["Ir", "6c", 0, 0, 0.3337], ["Ir", "18h", 0.1656, 0.8344, 0.2494]], "relaxed_in": "r²SCAN", "starting_structure": "a calculated one from the Alexandria database"}, "ground_state": {"method": "r²SCAN", "program": "our DFT code", "energy_above_hull_meV_per_atom": 74, "magnetic_order": "none"}, "notes_on_the_results": {"notes": ["Within 1.5 eV of the Fermi level the density of states, per eV and atom and averaged over about 0.1 eV, is highest (1.35) at −0.60 eV. Within 1.5 eV of the Fermi level it is lowest (0.43) at +0.45 eV."]}, "run_times": {"this_property": ["Our DFT code, r²SCAN single point with density of states (12 atoms, 8×8×8 k-mesh, 15×15×15 k-mesh for the density of states): 85 s on 16 vCPUs (Intel Xeon)."]}}